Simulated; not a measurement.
{"formula": "BaZnGaF7", "space_group": "P2_1/c", "property": "band gap", "method": {"name": "HSE06, without phonons or spin–orbit coupling, but for the values that name the coupling", "program": "dft"}, "notes": ["Coordinates of k are in the reciprocal axes of the conventional cell."], "structure": {"cell": {"a": 5.381, "b": 10.792, "c": 9.053, "beta": 94.91}, "sites": [["Ba", "4e", 0.2221, 0.1682, 0.0406], ["Zn", "4e", 0.1825, 0.5631, 0.1145], ["Ga", "4e", 0.31, 0.6204, 0.7388], ["F", "4e", 0.0152, 0.5209, 0.7254], ["F", "4e", 0.1106, 0.7329, 0.2096], ["F", "4e", 0.1509, 0.095, 0.5018], ["F", "4e", 0.2886, 0.5919, 0.5304], ["F", "4e", 0.3327, 0.6511, 0.9431], ["F", "4e", 0.4007, 0.2112, 0.7798], ["F", "4e", 0.4997, 0.5294, 0.2376]], "relaxed_in": "r²SCAN", "starting_structure": "a measured one from the Crystallography Open Database"}, "values": {"band_gap_eV": 7.41, "gap_type": "indirect, but nearly direct", "valence_top_at": "zone-boundary point k = (0, 0.5, 0.5)", "conduction_bottom_at": "Γ", "least_direct_gap_eV": 7.42, "least_direct_gap_at": "Γ", "band_gap_with_spin_orbit_eV": 7.4}, "ground_state": {"method": "r²SCAN", "program": "dft", "energy_above_hull_meV_per_atom": 0, "band_gap_eV": 5.68, "magnetic_order": "none"}, "notes_on_the_results": {"notes": ["The gap with spin–orbit coupling is HSE06's, less the 0.01 eV that the coupling takes from the gap in r²SCAN on this structure."], "on_the_method": {"known_error": "In our tests on 19 halides to which it gave over 6 eV, HSE06 was 2 eV narrower than the measured gap on average."}}, "run_times": {"this_property": ["HSE06 single point with band energies (40 atoms, 12 k-points, bands at 6 k-points): 51 s on 16 vCPUs (AMD EPYC).", "r²SCAN+SOC single point with band energies (40 atoms, 24 k-points, with a search for the band edges over many further k-points): 56 s on 16 vCPUs (AMD EPYC).", "Together these used 29 vCPU-minutes.", "Of these, the runs added for a study of the band edges with spin–orbit coupling (methods run: r²SCAN+SOC) used 15 vCPU-minutes.", "A calculation may also rest on runs that weren't added for it."]}}